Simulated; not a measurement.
{"formula": "PaTe2Br2", "space_group": "C2/m", "property": "relaxed structure and formation energy", "method": {"name": "r²SCAN+rVV10", "program": "dft", "known_error": "On compounds of Pa to Cm in our tests, with or without rVV10, it missed over 50 measured formation enthalpies by 0.07 to 0.08 eV per atom and 147 volumes by 2.2% on average. Its competing phases and elements may have used any of our builds. Put on one zero, their energies agreed within 0.13 meV per atom in nine of ten, but about one magnetic run in fifty ended in another state."}, "notes": ["A learned potential took the relaxation's first steps, and DFT finished it. No distortion of lower symmetry was looked for, except any that an order of spins or orbitals brings, so the crystal may be unstable against one.", "The values with spin–orbit coupling rest on a further run, with no atom moved and the spins started along c. All the others leave it out. With Pa to Cm we haven't tested the coupling's effect on the formation energy against measurement, and it can differ much between functionals and between programs.", "The hull is built from a list of measured and predicted phases of these elements, in the same method. Most of those were relaxed by a learned potential and then loosely by DFT, which in a few left the potential's cell as it was.", "In our tests the cohesive energies of Th to Cm missed by up to 1 eV per atom.", "The states at the Fermi level are averaged over about 0.1 eV.", "A label such as Te1 counts that element's sites, in the structure's order.", "Our list of phases has no other structure of this formula, so none was compared.", "Few compounds of Pa have been made, so a missing competing phase is likelier than usual.", "A partly filled 5f shell has several states in r²SCAN, and a calculation can end in one that is up to 0.1 eV per atom above the lowest, with another gap and another ranking of the magnetic orders. In our tests, r²SCAN's volumes for metals with moments on uranium, plutonium or americium ran from 6% too small to 15% too large.", "Protactinium has no stable isotope, so this crystal is radioactive.", "DFT can miss strong correlation in the 5f bands of protactinium, so the real states at the Fermi level may be quite different.", "Without a U, r²SCAN+rVV10 can turn an insulating oxide or halide with moments into a metal.", "r²SCAN+rVV10 can give a metal moments that are too large, or that the real one lacks, and can choose the wrong order."], "caution": "Some of these results are doubtful; see the notes after them.", "values": {"formation_energy_eV_per_atom": -1.193, "energy_above_hull_meV_per_atom": 3, "cohesive_energy_eV_per_atom": 4.16, "band_gap_eV": 0.0, "states_at_fermi_level_per_eV_per_atom": 0.39, "unenhanced_sommerfeld_coefficient_mJ_per_K2_per_mol_of_atoms": 0.91, "density_g_per_cm3": 6.58, "volume_Å3_per_atom": 32.58, "magnetic_order": "antiferromagnetic", "kind_of_order_is_decided_in_this_method": true, "net_moment_μB_per_formula_unit": 0.0, "formation_energy_with_spin_orbit_eV_per_atom": -1.2, "band_gap_with_spin_orbit_eV": 0.0, "states_at_fermi_level_with_spin_orbit_per_eV_per_atom": 0.48, "dimensions_of_bonding": 3, "is_polar": false, "nearest_neighbours_Å": {"Te–Te": 2.87, "Pa–Br": 2.88}, "neighbours": {"Pa": "4 Br (2 at 2.88 and 2 at 2.97 Å), 4 Te (2 at 3.12 and 2 at 3.13 Å) and 1 Pa at 3.85 Å", "Te1": "2 Te at 2.87 and 3.20 Å and 2 Pa at 3.13 Å", "Te2": "2 Te at 2.87 and 3.12 Å and 2 Pa at 3.12 Å", "Br": "2 Pa at 2.88 and 2.97 Å (105° apart)"}, "lowest_mixture_of_other_formulas": [{"formula": "PaBr4", "space_group": "I4_1/a", "share_of_atoms": 0.5, "formation_energy_eV_per_atom": -1.688, "structure_is_by_analogy": true}, {"formula": "PaTe3", "space_group": "P2_1/m", "share_of_atoms": 0.4, "formation_energy_eV_per_atom": -0.881, "structure_is_by_analogy": true}, {"formula": "Te", "share_of_atoms": 0.1}], "energy_above_that_mixture_meV_per_atom": 3}, "structure": {"cell": {"a": 7.125, "b": 13.644, "c": 7.298, "beta": 113.29}, "sites": [["Pa", "4g", 0, 0.141, 0], ["Te", "4i", 0.1343, 0, 0.3689], ["Te", "4i", 0.3753, 0, 0.134], ["Br", "8j", 0.2152, 0.2158, 0.7526]], "relaxed_in": "r²SCAN+rVV10", "before_relaxation": {"source": "a calculated one from the Alexandria database", "space_group": "C2/m", "cell": {"a": 7.174, "b": 13.753, "c": 7.519, "beta": 112.68}, "sites": [["Pa", "4g", 0, 0.1398, 0], ["Te", "4i", 0.1239, 0, 0.3576], ["Te", "4i", 0.3711, 0, 0.129], ["Br", "8j", 0.2171, 0.2165, 0.7618]]}}, "notes_on_the_results": {"notes": ["Through its 4 Te and 4 Br, Pa shares a face with 1 Pa, and edges with 2 Pa.", "The formation energy is relative to tetragonal Pa, trigonal Te and solid Br₂.", "The PaBr₄ in the mixture lies 4 meV per atom below a measured form, which is in space group I4_1/amd (COD 1527192).", "The moments on protactinium are the spins alone, without the orbital moment, which opposes the spin and is usually as large or larger. The real moments on protactinium, and their order, may be quite different, and in many such metals they vanish.", "In its magnetic order, a distortion strains the crystal by up to 0.2% and shifts atoms by up to 0.02 Å, which is averaged out in the structure that is given."]}, "run_times": {"relaxation_and_ground_state": ["The learned potential PET-MAD, first guess at the structure, which DFT may not use (10 atoms): 13 s on 4 vCPUs (Intel Xeon).", "r²SCAN+rVV10 single point, 2 runs (10 atoms): 17 s (108 k-points, light settings) and 23 s (36 k-points, spin-polarised) on 4 vCPUs (Intel Xeon).", "r²SCAN+rVV10 single point, 26 runs (spin-polarised): from 9 s (10 atoms, 108 k-points, light settings) to 99 s (20 atoms, 160 k-points) on 16 vCPUs, summing to 15 min.", "r²SCAN+rVV10 relaxation, 5 runs (spin-polarised): from 24 s (10 atoms, 120 k-points, 7 steps) to 2.3 min (20 atoms, 160 k-points, 5 steps) on 16 vCPUs, summing to 7.2 min.", "r²SCAN+rVV10 single point with band energies (20 atoms, 160 k-points, bands at 229 k-points, spin-polarised): 3.9 min on 16 vCPUs (Intel Xeon).", "r²SCAN+rVV10 single point with density of states (20 atoms, 32 k-points, 256-point k-mesh for the density of states, spin-polarised): 76 s on 16 vCPUs (Intel Xeon).", "r²SCAN+rVV10+SOC single point with density of states (20 atoms, 32 k-points, 256-point k-mesh for the density of states): 4.2 min on 16 vCPUs (Intel Xeon).", "Together these used 8.5 vCPU-hours."]}}